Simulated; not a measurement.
{"formula": "CaTiO3", "space_group": "R-3c", "property": "relaxed structure and formation energy", "method": {"name": "r²SCAN", "program": "dft", "known_error": "On oxides and halides in our tests, it missed measured formation enthalpies by 0.07 eV per atom and volumes by 1% on average. Its competing phases and elements may have used one too. Put on one zero, their energies agreed within 0.13 meV per atom in nine of ten, but about one magnetic run in fifty ended in another state."}, "notes": ["A learned potential took the relaxation's first steps, and DFT finished it. No distortion of lower symmetry was looked for, except any that an order of spins or orbitals brings, so the crystal may be unstable against one.", "The hull is built from a list of measured and predicted phases of these elements, in the same method. Most of those were relaxed by a learned potential and then loosely by DFT, which in a few left the potential's cell as it was.", "In our tests the cohesive energies of 22 transition metals missed by 0.4 eV per atom on average, and a compound carries its elements' errors in proportion.", "The formation energy is relative to fcc Ca, ω-Ti (lower in r²SCAN than its usual form) and O₂ molecules.", "The gap in r²SCAN is typically 20 to 30% too narrow, by our tests."], "values": {"formation_energy_eV_per_atom": -3.433, "energy_above_hull_meV_per_atom": 14, "cohesive_energy_eV_per_atom": 6.49, "band_gap_eV": 2.78, "gap_is_direct": true, "least_direct_gap_eV": 2.78, "density_g_per_cm3": 4.03, "volume_Å3_per_atom": 11.21, "magnetic_order": "none", "dimensions_of_bonding": 3, "is_polar": false, "nearest_neighbours_Å": {"Ti–O": 1.95, "Ca–O": 2.34}, "neighbours": {"Ca": "9 O (3 at 2.34 and 6 at 2.72 Å) [3 more O at 3.09 Å]", "Ti": "6 O at 1.95 Å [TiO₆ octahedron]", "O": "2 Ti at 1.95 Å (158° apart) and 3 Ca (1 at 2.34 and 2 at 2.72 Å)"}, "shortest_distances_of_other_pairs_Å": {"Ca–Ti": 3.29, "Ca–Ca": 3.83, "Ti–Ti": 3.83}, "lowest_mixture_of_other_formulas": [{"formula": "Ca4Ti3O10", "space_group": "Pbca", "share_of_atoms": 0.567, "formation_energy_eV_per_atom": -3.415, "structure_is_from": "the Materials Project"}, {"formula": "Ca2Ti3O8", "space_group": "C2/m", "share_of_atoms": 0.433, "formation_energy_eV_per_atom": -3.415, "structure_is_from": "the Materials Project"}], "energy_above_that_mixture_meV_per_atom": -18}, "measured": ["Measured on CaTiO3 (perovskite, Pnma): band gap 3.5 eV (approximate).", "Measured on CaTiO3 (Pnma): band gap 3.5 eV (approximate value).", "Measured on CaTiO3 (perovskite): band gap 3.5 eV (approximate value).", "Measured on CaTiO3 (perovskite, Pnma): density 4.03 g/cm³ (293 K).", "Measured on CaTiO3 (Pnma): density 4.1 g/cm³ (293 K).", "Measured on CaTiO3 (perovskite, Pnma): density 4 g/cm³ (specific gravity).", "Measured on CaTiO3 (Pnma): formation enthalpy -1660.6 kJ/mol, or -3.4422 eV/atom (298 K).", "Measured on CaTiO3 (Pnma): formation enthalpy -1661 kJ/mol (298 K, Kubaschewski's thermochemical tables).", "Measured on CaTiO3 (Pnma): formation enthalpy -3.4422 eV/atom (298 K).", "Measured on CaTiO3 (orthorhombic perovskite, Pnma): smallest direct gap 3.5 eV (Gamma-Gamma, approximate).", "Measured on CaTiO3 (Pnma): volume 11.17 Å³/atom (diffraction).", "Measured on CaTiO3 (Pnma): volume 11.17 Å³/atom (298 K, diffraction)."], "structure": {"cell": {"a": 5.427, "c": 13.179}, "sites": [["Ca", "6a", 0, 0, 0.25], ["Ti", "6b", 0, 0, 0], ["O", "18e", 0.431, 0, 0.25]], "relaxed_in": "r²SCAN", "before_relaxation": {"source": "a calculated one from the Open Quantum Materials Database", "space_group": "R-3c", "cell": {"a": 5.436, "c": 13.17}, "sites": [["Ca", "6a", 0, 0, 0.25], ["Ti", "6b", 0, 0, 0], ["O", "18e", 0.426, 0, 0.25]]}}, "notes_on_the_results": {"notes": ["Through its 9 O, Ca shares faces with 2 Ti, edges with 6 Ca and 6 Ti, and corners with 6 Ca. Through its 6 O, Ti shares faces with 2 Ca, edges with 6 Ca, and corners with 6 Ti (Ti–O–Ti 158°).", "The crystal lies 14 meV per atom above another structure of this formula, a measured one (COD 1567488) in space group Pnma. That structure has a formation energy of −3.447 eV per atom and 11.1 Å³ per atom, and is listed with 20 atoms in its primitive cell. On its own mesh of k-points, that structure's gap is 2.8 eV in r²SCAN.", "No moments survive from a start with parallel spins.", "The band gap is direct, at Γ."]}, "run_times": {"relaxation_and_ground_state": ["The learned potential PET-MAD, first guess at the structure, which DFT may not use (10 atoms): 26 s on 4 vCPUs (AMD EPYC).", "r²SCAN single point, 2 runs (10 atoms): 7 s (108 k-points, spin-polarised) and 9 s (7×7×7 k-mesh) on 4 vCPUs (AMD EPYC).", "r²SCAN relaxation (10 atoms, 108 k-points, 5 steps): 8 s on 4 vCPUs (AMD EPYC).", "r²SCAN single point with band energies, 2 runs (10 atoms, 108 k-points): 6 s (bands at 3 k-points) and 11 s (bands at 65 k-points) on 4 vCPUs (AMD EPYC).", "Together these used 4.5 vCPU-minutes."]}}